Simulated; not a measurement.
{"formula": "Tl2CuHgCl5", "space_group": "Cmc2_1", "property": "electric field gradients and quadrupole couplings", "method": {"name": "r²SCAN+rVV10", "program": "dft", "known_error": "These runs use's own PAW data, which differ from the ground state's."}, "notes": ["The gradients are for atoms at rest. Vzz is the tensor's principal value of largest size. A coupling is the size of eQVzz/h, for the isotope's tabulated quadrupole moment Q (Stone, IAEA, INDC(NDS)-0833, 2021). A site's number counts its element's sites in the structure's order.", "Spin–orbit coupling is left out, which can move the gradients at and beside Tl and Hg. In our tests it moved some heavy elements' by next to nothing, and Bi's in Bi₂Se₃ by over half.", "We haven't compared a gradient at Tl1, Tl2 and Hg with measurement, so the known error doesn't cover it.", "The remaining notes are on the crystal's structure and ground state.", "r²SCAN binds monovalent Cu in halides too weakly against divalent Cu and the metal, by 0.3 to 0.5 eV for each Cu atom in our tests against measurement. So it makes the real CuCl, CuBr and CuI unstable, and halides with less Cu too stable.", "r²SCAN+rVV10 puts Cu's and Ag's filled d levels too high, so such a compound's gap is typically 1 to 2 eV too narrow, and can close."], "caution": "Some of these results are doubtful; see the notes after them.", "structure": {"cell": {"a": 4.019, "b": 17.689, "c": 13.031}, "sites": [["Tl", "4a", 0, 0.112, 0], ["Tl", "4a", 0, 0.1326, 0.3689], ["Cu", "4a", 0, 0.4576, 0.2665], ["Hg", "4a", 0, 0.2026, 0.6722], ["Cl", "4a", 0, 0.0485, 0.678], ["Cl", "4a", 0, 0.2957, 0.0353], ["Cl", "4a", 0, 0.3162, 0.3145], ["Cl", "4a", 0, 0.3495, 0.6822], ["Cl", "4a", 0, 0.4916, 0.9238]], "relaxed_in": "r²SCAN+rVV10", "starting_structure": "a calculated one from the Alexandria database"}, "values": {"sites": {"Tl1": {"Vzz_1e21_V_per_m2": 7.02, "asymmetry": 0.9}, "Tl2": {"Vzz_1e21_V_per_m2": 4.82, "asymmetry": 0.21}, "Cu": {"Vzz_1e21_V_per_m2": 6.41, "asymmetry": 0.22, "isotope": "63Cu", "quadrupole_coupling_size_MHz": 34.1, "highest_NQR_line_MHz": 17.2}, "Hg": {"Vzz_1e21_V_per_m2": 7.1, "asymmetry": 0.96, "Vzz_axis": "at 82° to its shortest bond (to Cl)", "isotope": "201Hg", "quadrupole_coupling_size_MHz": 66.4, "highest_NQR_line_MHz": 38.0}, "Cl1": {"Vzz_1e21_V_per_m2": -7.29, "asymmetry": 0.11, "isotope": "35Cl", "quadrupole_coupling_size_MHz": 14.4, "highest_NQR_line_MHz": 7.22}, "Cl2": {"Vzz_1e21_V_per_m2": -9.28, "asymmetry": 0.43, "isotope": "35Cl", "quadrupole_coupling_size_MHz": 18.3, "highest_NQR_line_MHz": 9.45}, "Cl3": {"Vzz_1e21_V_per_m2": -4.21, "asymmetry": 0.53, "isotope": "35Cl", "quadrupole_coupling_size_MHz": 8.33, "highest_NQR_line_MHz": 4.35}, "Cl4": {"Vzz_1e21_V_per_m2": 9.32, "asymmetry": 0.26, "isotope": "35Cl", "quadrupole_coupling_size_MHz": 18.4, "highest_NQR_line_MHz": 9.31}, "Cl5": {"Vzz_1e21_V_per_m2": 4.6, "asymmetry": 0.42, "isotope": "35Cl", "quadrupole_coupling_size_MHz": 9.09, "highest_NQR_line_MHz": 4.68}}}, "ground_state": {"method": "r²SCAN+rVV10", "program": "dft", "energy_above_hull_meV_per_atom": 24, "magnetic_order": "none"}, "notes_on_the_results": {"notes": ["Where the asymmetry is near 1, Vzz's sign and axis say little.", "The remaining notes are on the crystal's structure and ground state.", "The crystal's relaxation moved far from the starting structure."]}, "run_times": {"this_property": ["r²SCAN+rVV10 single point with electric field gradients (18 atoms, 120 k-points): 93 s on 4 vCPUs (Intel Xeon)."]}}